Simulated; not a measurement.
{"formula": "Sr2Pb2HoCu3O8", "space_group": "P2_1/c", "property": "Bader charges", "method": {"name": "r²SCAN+U (U = 3 eV on Cu), with Bader's analysis of the density", "program": "our DFT code", "known_error": "In our tests on ten compounds of lanthanides with 4f in the core, our DFT code's charge on the lanthanide was 0.03 to 0.08 e higher than VASP's, and no other element's differed by more."}, "notes": ["Sites are numbered by element in the order of the structure's list, and are given only where an element's atoms differ by 0.05 e or more.", "A Bader charge is not an oxidation state: in a salt it's usually smaller, and in an alloy it also counts how the atoms share the space.", "Our own script averages the atoms' charges, and gives any maximum of the density on a bond between two like atoms of a non-metal or metalloid to those atoms.", "The values leave out spin–orbit coupling.", "The remaining notes are on the crystal's structure and ground state.", "Ho is calculated as trivalent, with its 4f electrons held in the core, so their moment and levels are left out. Its PAW file is pslibrary's, regenerated with an added f projector that was set by agreement with VASP.", "VASP's runs for spin–orbit coupling didn't start from the ground state's filling of the orbitals, and with a U they may have ended in others.", "In our tests on ten oxides and oxychlorides of divalent Cu, the gap in r²SCAN with a U missed measured ones by 0.4 eV on average, and was from 1.0 too narrow to 0.4 too wide.", "The ground state's values with spin–orbit coupling are our DFT code's without it, plus the changes that VASP finds in r²SCAN+U, since our DFT code can't add it with our PAW files that hold 4f electrons in the core.", "r²SCAN+U can choose the wrong magnetic order, or give one to a crystal that really has none.", "Where Cu is beyond divalent, the gap and the moments can be false: r²SCAN with a U gave both to LaCuO₃, whose films are paramagnetic metals (Wang et al., arXiv:2504.07369, 2025)."], "structure": {"cell": {"a": 15.731, "b": 5.421, "c": 5.381, "beta": 90.47}, "sites": [["Sr", "4e", 0.219, 0.0009, 0.0063], ["Pb", "4e", 0.3871, 0.0063, 0.4945], ["Ho", "2a", 0, 0, 0], ["Cu", "2b", 0.5, 0, 0], ["Cu", "4e", 0.1039, 0.5005, 0.0026], ["O", "4e", 0.0897, 0.7501, 0.2522], ["O", "4e", 0.0916, 0.25, 0.2522], ["O", "4e", 0.2498, 0.5091, 0.0065], ["O", "4e", 0.3847, 0.0708, 0.0549]], "relaxed_in": "r²SCAN+U (U = 3 eV on Cu)", "starting_structure": "a calculated one from the Open Quantum Materials Database"}, "values": {"mean_charges_e": {"Sr": 1.62, "Pb": 1.16, "Ho": 2.2, "Cu": 0.91, "O": -1.31}, "charges_of_unlike_sites_e": {"Cu1": 0.51, "Cu2": 1.11, "O1": -1.32, "O2": -1.32, "O3": -1.37, "O4": -1.25}, "mean_basin_volumes_Å3": {"Sr": 16.6, "Pb": 22.4, "Ho": 12.3, "Cu": 11.4, "O": 13.1}}, "ground_state": {"method": "r²SCAN+U", "program": "our DFT code", "energy_above_hull_meV_per_atom": 5, "magnetic_order_without_4f_moments": "antiferromagnetic"}, "run_times": {"this_property": ["Our DFT code, r²SCAN+U single point with Bader charges (32 atoms, 100 k-points, spin-polarised): 2.7 min on 16 vCPUs (AMD EPYC)."]}}